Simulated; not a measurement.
{"formula": "Ce2ONSe", "space_group": "P3m1", "property": "optical response and colour of a metal", "method": {"name": "r²SCAN", "program": "dft", "known_error": "In our tests on 21 metals, its reflectance near 633 nm missed the measured one by 4 percentage points in the median, but by 19 to 28 in copper, TiN and AuAl₂, and in an earlier test by 38 in VN."}, "notes": ["The spectrum is that of independent particles, without local fields or spin–orbit coupling. The free electrons' damping isn't calculated, but taken as 0.1 eV. The transitions between bands are smeared by 0.1 eV, and their lifetimes, which would smooth peaks and dips, are left out.", "A reflectance is a flat surface's at normal incidence, and the colour is that of its mirror reflection in daylight. They and ε are means over polarisations. The film is free-standing and has that mean ε, and the sunlight is AM1.5G. The sphere is far smaller than the wavelength, and a value for a range is a mean over photon energy.", "These are the figures of the magnetic order that is given, and can change much with that order. The plasma energy and colour can be far off if the moments are false. Correlation, which makes the electrons of a narrow f band heavier, is left out, so the real plasma energies are probably lower. r²SCAN misplaces the f levels of Ce, so the transitions from or to them are unreliable.", "The lowest plasmon is taken as the first energy at which ε₁ rises through zero with an ε₂ under 2, or under 5 if that zero is sharp. The strongest peak of energy loss can lie far higher. Over 8 eV ε₁ often grazes zero, so the plasmon can be many eV wide, and another zero could have counted. Its energy hasn't been tested against measurement.", "The remaining notes are on the crystal's structure and ground state.", "r²SCAN leaves the 4f electron of trivalent Ce at the Fermi level, which can make an insulator a metal. A partly filled 4f shell has several states in r²SCAN, and a calculation can end in one that is up to 0.1 eV per atom above the lowest.", "r²SCAN can give a metal moments that are too large, or that the real one lacks, and can choose the wrong order."], "caution": "The crystal's structure or ground state is in some doubt; see the notes after the results.", "values": {"unscreened_plasma_energy_of_free_electrons_eV": 0.5, "least_unscreened_plasma_energy_over_polarisations_eV": 0.21, "polarisation_of_plasmon_and_onset": "across c", "lowest_plasmon_eV": 13.13, "interband_onset_eV": null, "reflectance_percent": {"450 nm": 31, "550 nm": 33, "633 nm": 30, "650 nm": 29}, "permittivity_at_633_nm": {"ε1": 12, "ε2": 1.3}, "interband_ε2": {"0.5 eV": 3.9, "0.75 eV": 1.7, "1 eV": 2.1, "1.25 eV": 1.3, "1.5 eV": 0.19, "2 eV": 1.8, "3 eV": 7.0, "5 eV": 4.5}, "colour_CIELAB": {"L*": 64, "a*": -5, "b*": 2, "C*": 5}, "sunlight_absorbed_by_an_opaque_piece_percent": 73, "daylight_through_a_10_nm_film_percent": 51, "width_of_hyperbolic_range_eV": 0.0, "absorption_of_a_small_sphere_in_water_um2_per_um3": {"400 to 700 nm": 8.5, "700 to 1350 nm": 1.0}, "mean_interband_ε2_from_800_to_2500_nm": 1.6}, "structure": {"cell": {"a": 3.974, "c": 7.009}, "sites": [["Ce", "1a", 0, 0, 0], ["Ce", "1b", "1/3", "2/3", 0.4104], ["O", "1a", 0, 0, 0.335], ["N", "1b", "1/3", "2/3", 0.0858], ["Se", "1c", "2/3", "1/3", 0.7038]], "relaxed_in": "r²SCAN", "starting_structure": "a guess, made by putting other elements into another crystal's structure, and relaxing or resizing it with learned potentials"}, "ground_state": {"method": "r²SCAN", "program": "dft", "energy_above_hull_meV_per_atom": 0, "magnetic_order": "ferromagnetic", "kind_of_order_is_decided_in_this_method": false}, "notes_on_the_results": {"notes": ["The free electrons' plasma energy is 0.50 eV (0.6 across c and 0.2 along c). The plasmon is given for light polarised across c, where the crystal conducts best. That polarisation's ε₁ first rises through zero at 0.28 eV, but with an ε₂ of 5.3 that is too damped to count as a plasmon. The lowest zero that is sharp, or has little loss, is the plasmon at 13.13 eV.", "Up to 8 eV, the mean ε₂ of the transitions between bands has a local peak of 8.9 at 2.6 eV. For light polarised across c, the ε₂ of the transitions between bands is already over 1 at 0.3 eV, the lowest energy that is looked at, so no onset is given. But it falls under 1 higher up. Counting only energies below 5 eV, it stays there longest from 1.31 eV, and that stretch ends at 1.82 eV. A clear window, in which it stays under 1 just above the plasmon, is looked for only where the plasmon lies under 5 eV.", "At 633 nm, depending on the polarisation, it reflects 29% across c and 32% along c, a contrast of 3 points.", "Between 0.5 and 5 eV, a small sphere of it in water absorbs with its most prominent peak at 3.72 eV, where its cross-section for each volume is 25 μm² per μm³ and ε is 3.6 + 5.4i. The sphere's plasmon needs ε₁ near −3.5 and a small ε₂.", "From 0.39 eV to 0.51 eV, ε₁ is negative for one polarisation and positive for another, and that is the widest of several such stretches. But to count as hyperbolic it has to be larger in size than ε₂ in both, and no such range is 0.05 eV wide. Within that stretch it comes nearest at 0.44 eV, where ε is 5.4 + 2.8i across c and −2.0 + 11i along c.", "The remaining notes are on the crystal's structure and ground state.", "The magnetic order is undecided, since the lowest states are too close to rank with confidence."]}, "run_times": {"this_property": ["r²SCAN single point with independent-particle optics (5 atoms, 1,176 k-points, 53 empty bands, k·p interpolation between the k-points, spin-polarised): 57 min on 4 vCPUs (Intel Xeon)."]}}